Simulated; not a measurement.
{"formula": "LaAl3Si2", "space_group": "P6/mmm", "property": "electric field gradients and quadrupole couplings", "method": {"name": "r²SCAN", "program": "dft", "known_error": "In our tests on 74 crystals, 83 quadrupole couplings of various elements lay typically 10% from the measured ones, and within 25% four times in five, though small ones can be far off."}, "notes": ["The gradients are for atoms at rest. Vzz is the tensor's principal value of largest size. A coupling is the size of eQVzz/h, for the isotope's tabulated quadrupole moment Q (Stone, IAEA, INDC(NDS)-0833, 2021)."], "caution": "Some of these results are doubtful; see the notes after them.", "structure": {"cell": {"a": 5.697, "c": 4.02}, "sites": [["La", "1a", 0, 0, 0], ["Al", "3g", 0.5, 0, 0.5], ["Si", "2c", "1/3", "2/3", 0]], "relaxed_in": "r²SCAN", "starting_structure": "a calculated one from the Alexandria database"}, "values": {"sites": {"La": {"Vzz_1e21_V_per_m2": 6.82, "asymmetry": 0.0, "isotope": "139La", "quadrupole_coupling_size_MHz": 34.0, "highest_NQR_line_MHz": 7.28}, "Al": {"Vzz_1e21_V_per_m2": 0.15, "asymmetry": 0.61, "Vzz_axis": "along c", "isotope": "27Al", "quadrupole_coupling_size_MHz": 0.517, "highest_NQR_line_MHz": 0.146}, "Si": {"Vzz_1e21_V_per_m2": 0.77, "asymmetry": 0.0}}}, "ground_state": {"method": "r²SCAN", "program": "dft", "energy_above_hull_meV_per_atom": 122, "magnetic_order": "none"}, "notes_on_the_results": {"notes": ["At Al, a coarser mesh of k-points changes the gradient by 17%.", "By Löwdin's projections, Al's p orbital along the axis of Vzz holds 0.65 electrons, and the two across it 0.71 each on average. These counts move charge from anions to cations, so they compare only between sites with like neighbours, and to about 0.03 electron. In our tests an imbalance of under 0.2 electron followed the gradient poorly.", "At La and Si, a coarser mesh of k-points may change the gradient by up to a quarter, or by 0.04 × 10²¹ V/m² where it is small."]}, "run_times": {"this_property": ["r²SCAN single point with electric field gradients (6 atoms, 4,500 k-points): 3 s on 16 vCPUs (AMD EPYC).", "r²SCAN single point with electric field gradients (6 atoms, 1,936 k-points): 6 s on 4 vCPUs (AMD EPYC).", "r²SCAN single point (6 atoms, 972 k-points): 5 s on 4 vCPUs (AMD EPYC).", "Together these used 92 vCPU-seconds."]}}